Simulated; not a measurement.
{"formula": "NaZnInF4", "space_group": "P2_1/m", "property": "band gap", "method": {"name": "HSE06, without phonons or spin–orbit coupling, but for the values that name the coupling", "program": "dft"}, "notes": ["Coordinates of k are in the reciprocal axes of the conventional cell."], "values": {"band_gap_eV": 4.38, "gap_type": "indirect", "valence_top_at": "Γ", "conduction_bottom_at": "zone-boundary point k = (0, 0, 0.5)", "least_direct_gap_eV": 4.49, "least_direct_gap_at": "zone-boundary point k = (0, 0, 0.5)", "band_gap_with_spin_orbit_eV": 4.38}, "structure": {"cell": {"a": 5.039, "b": 5.346, "c": 7.745, "beta": 95.01}, "sites": [["Na", "2e", 0.2179, 0.25, 0.4756], ["Zn", "2e", 0.7176, 0.25, 0.1379], ["In", "2e", 0.8102, 0.25, 0.8229], ["F", "2e", 0.3628, 0.25, 0.2034], ["F", "2e", 0.6441, 0.25, 0.5754], ["F", "4f", 0.1009, 0.0068, 0.7142]], "relaxed_in": "r²SCAN", "starting_structure": "a calculated one from the Alexandria database"}, "ground_state": {"method": "r²SCAN", "program": "dft", "energy_above_hull_meV_per_atom": 43, "band_gap_eV": 3.68, "magnetic_order": "none"}, "notes_on_the_results": {"notes": ["Spin–orbit coupling doesn't change the gap in r²SCAN on this structure, and so is taken not to change HSE06's."], "on_the_method": {"known_error": "In our tests on ten ionic halides to which it gave 4 to 6 eV, HSE06 was 1.1 to 2.6 eV narrower than the measured band gap."}}, "run_times": {"this_property": ["HSE06 single point with band energies (14 atoms, 30 k-points, bands at 6 k-points): 14 s on 16 vCPUs (AMD EPYC).", "r²SCAN+SOC single point with band energies (14 atoms, 48 k-points, with a search for the band edges over many further k-points): 11 s on 16 vCPUs (Intel Xeon).", "Together these used 6.7 vCPU-minutes.", "Of these, the runs added for a study of the band edges with spin–orbit coupling (methods run: r²SCAN+SOC) used 2.9 vCPU-minutes.", "A calculation may also rest on runs that weren't added for it."]}}